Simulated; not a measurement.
{"material": "amorphous Ti₀.₉Y₀.₁O₁.₉₅ on 4H-SiC", "family": "amorphous insulators on GaN and silicon carbide", "design": {"channel": "4H-SiC", "host": "Ti", "guest": "Y", "share": 0.1, "nitrogen": 0}, "what": "one periodic stack of amorphous Ti₀.₉Y₀.₁O₁.₉₅ and 4H-SiC(0001), with two interfaces", "formula": "Ti32Y4C120H24O82Si120", "method": "Quenched from the melt with the learned potential PET-MAD, and partly relaxed in r²SCAN with the channel's inner planes held. The barriers use this stack's line-up, HSE06 edges for the channel, and dielectric-dependent PBE0 edges for the vibrating glass. The channel is two mirrored halves, whose backs are capped with hydrogen and face each other across a gap.", "check_against_measurements": {"summary": "Barriers for holes were compared with 18 photoemission values from three groups, mostly of simple oxides on GaN. A change of insulator within one group's values was 0.63 eV off, against 1.03 eV for predicting no change, but among the metal oxides alone it was hardly better than predicting no change. Barriers for electrons failed the same check (1.6 eV off, no better than no change), and oxynitrides, the interface's own dipole and the other properties are unchecked.", "properties": {"barrier for holes": {"bar": "missed, with an error in a change of 0.63 eV, where 0.5 was allowed and predicting no change gives 1.03", "least_change_taken_as_resolved": "0.65 eV"}}, "failed": {"barrier for electrons": "an error in a change of 1.63 eV, against a bar of 0.50 and 1.60 for predicting no change"}}, "known_limit": "Against 12 measured cases on GaN and SiC, ten of this method's conduction edges were within about 0.8 eV, as often high as low. MgO's was about 3 eV too low, and that of an oxide of Al and Ti 1.5 eV too high. So a change in the barrier for electrons between insulators was no better than predicting none.", "caveats": ["By our own rule, a cell is partly crystallised if its cations' strongest Bragg peak is over half a perfect crystal's. Glassy ones have 0.15 to 0.4 of it, and some lie between.", "The hybrid's gaps of these glasses can miss those of real films by about 2 eV either way. Silica's is 9.9 eV against a measured 8.9 (Afanas'ev and Stesmans, 2000), and MgO's barriers on GaN are 2.3 eV for holes and 0.1 for electrons, against a measured 1.2 and 2.8 (Supardan and colleagues, 2019)."], "quench_ps": 13.8, "partly_crystallised": false, "strongest_bragg_peak_of_the_cations": 0.266, "barriers_ev": {"electrons": -0.501, "holes": 2.024}, "r2scan_gap_at_one_k_point_ev": 1.7, "largest_force_left_ev_angstrom": 0.106, "structure_from_learned_potential": {"lattice_angstrom": [[9.228, 5.328, 0.0], [-9.228, 5.328, 0.0], [0.0, 0.0, 44.865]], "sites_fractional": [["Si", 0.002, 0.504, 0.6112], ["Si", 0.1694, 0.8317, 0.6086], ["Si", 0.9965, 0.9975, 0.6112], ["Si", 0.168, 0.3335, 0.6131], ["Si", 0.3396, 0.6681, 0.6104], ["Si", 0.3316, 0.1635, 0.6101], ["Si", 0.5041, 0.5033, 0.6115], ["Si", 0.6696, 0.8383, 0.6119], ["Si", 0.4977, 0.9989, 0.6107], ["Si", 0.6678, 0.3377, 0.6118], ["Si", 0.8361, 0.6676, 0.61], ["Si", 0.8363, 0.1683, 0.6107], ["C", 0.1706, 0.6655, 0.5964], ["C", 0.3339, 1.0, 0.5954], ["C", 0.1654, 0.1662, 0.5978], ["C", 0.3351, 0.4984, 0.5976], ["C", 0.5033, 0.836, 0.5966], ["C", 0.4994, 0.3337, 0.5977], ["C", 0.6692, 0.6704, 0.5972], ["C", 0.8333, 0.0013, 0.5963], ["C", 0.6672, 0.1687, 0.5985], ["C", 0.8343, 0.5002, 0.5964], ["C", 0.002, 0.8338, 0.5966], ["C", 0.0029, 0.3363, 0.598], ["Si", 0.1673, 0.6661, 0.5545], ["Si", 0.3334, 1.0, 0.5541], ["Si", 0.1662, 0.1668, 0.5552], ["Si", 0.3334, 0.4992, 0.5552], ["Si", 0.5008, 0.8339, 0.5547], ["Si", 0.4999, 0.3336, 0.5551], ["Si", 0.6669, 0.6675, 0.555], ["Si", 0.8329, 0.9998, 0.5547], ["Si", 0.6667, 0.1671, 0.5553], ["Si", 0.8333, 0.4997, 0.5547], ["Si", 0.0001, 0.8335, 0.5546], ["Si", 0.0008, 0.334, 0.5553], ["C", 0.1667, 0.5, 0.5408], ["C", 0.3333, 0.8333, 0.5408], ["C", 0.1667, 1.0, 0.5408], ["C", 0.3333, 0.3333, 0.5408], ["C", 0.5, 0.6667, 0.5408], ["C", 0.5, 0.1667, 0.5408], ["C", 0.6667, 0.5, 0.5408], ["C", 0.8333, 0.8333, 0.5408], ["C", 0.6667, 1.0, 0.5408], ["C", 0.8333, 0.3333, 0.5408], ["C", 0.0, 0.6667, 0.5408], ["C", 0.0, 0.1667, 0.5408], ["Si", 0.1667, 0.5, 0.4986], ["Si", 0.3333, 0.8333, 0.4986], ["Si", 0.1667, 1.0, 0.4986], ["Si", 0.3333, 0.3333, 0.4986], ["Si", 0.5, 0.6667, 0.4986], ["Si", 0.5, 0.1667, 0.4986], ["Si", 0.6667, 0.5, 0.4986], ["Si", 0.8333, 0.8333, 0.4986], ["Si", 0.6667, 1.0, 0.4986], ["Si", 0.8333, 0.3333, 0.4986], ["Si", 0.0, 0.6667, 0.4986], ["Si", 0.0, 0.1667, 0.4986], ["C", 0.1667, 0.6667, 0.4845], ["C", 0.3333, 0.0, 0.4845], ["C", 0.1667, 0.1667, 0.4845], ["C", 0.3333, 0.5, 0.4845], ["C", 0.5, 0.8333, 0.4845], ["C", 0.5, 0.3333, 0.4845], ["C", 0.6667, 0.6667, 0.4845], ["C", 0.8333, 0.0, 0.4845], ["C", 0.6667, 0.1667, 0.4845], ["C", 0.8333, 0.5, 0.4845], ["C", 0.0, 0.8333, 0.4845], ["C", 0.0, 0.3333, 0.4845], ["Si", 0.1667, 0.6667, 0.4424], ["Si", 0.3333, 0.0, 0.4424], ["Si", 0.1667, 0.1667, 0.4424], ["Si", 0.3333, 0.5, 0.4424], ["Si", 0.5, 0.8333, 0.4424], ["Si", 0.5, 0.3333, 0.4424], ["Si", 0.6667, 0.6667, 0.4424], ["Si", 0.8333, 0.0, 0.4424], ["Si", 0.6667, 0.1667, 0.4424], ["Si", 0.8333, 0.5, 0.4424], ["Si", 0.0, 0.8333, 0.4424], ["Si", 0.0, 0.3333, 0.4424], ["C", 1.0, 0.5, 0.4285], ["C", 0.1667, 0.8333, 0.4285], ["C", 0.0, 0.0, 0.4285], ["C", 0.1667, 0.3333, 0.4285], ["C", 0.3333, 0.6667, 0.4285], ["C", 0.3333, 0.1667, 0.4285], ["C", 0.5, 0.5, 0.4285], ["C", 0.6667, 0.8333, 0.4285], ["C", 0.5, 1.0, 0.4285], ["C", 0.6667, 0.3333, 0.4285], ["C", 0.8333, 0.6667, 0.4285], ["C", 0.8333, 0.1667, 0.4285], ["Si", 1.0, 0.5, 0.3863], ["Si", 0.1667, 0.8333, 0.3863], ["Si", 0.0, 0.0, 0.3863], ["Si", 0.1667, 0.3333, 0.3863], ["Si", 0.3333, 0.6667, 0.3863], ["Si", 0.3333, 0.1667, 0.3863], ["Si", 0.5, 0.5, 0.3863], ["Si", 0.6667, 0.8333, 0.3863], ["Si", 0.5, 1.0, 0.3863], ["Si", 0.6667, 0.3333, 0.3863], ["Si", 0.8333, 0.6667, 0.3863], ["Si", 0.8333, 0.1667, 0.3863], ["C", 0.1667, 0.6667, 0.3723], ["C", 0.3333, 0.0, 0.3723], ["C", 0.1667, 0.1667, 0.3723], ["C", 0.3333, 0.5, 0.3723], ["C", 0.5, 0.8333, 0.3723], ["C", 0.5, 0.3333, 0.3723], ["C", 0.6667, 0.6667, 0.3723], ["C", 0.8333, 0.0, 0.3723], ["C", 0.6667, 0.1667, 0.3723], ["C", 0.8333, 0.5, 0.3723], ["C", 0.0, 0.8333, 0.3723], ["C", 0.0, 0.3333, 0.3723], ["H", 0.1667, 0.6667, 0.3484], ["H", 0.3333, 0.0, 0.3484], ["H", 0.1667, 0.1667, 0.3484], ["H", 0.3333, 0.5, 0.3484], ["H", 0.5, 0.8333, 0.3484], ["H", 0.5, 0.3333, 0.3484], ["H", 0.6667, 0.6667, 0.3484], ["H", 0.8333, 0.0, 0.3484], ["H", 0.6667, 0.1667, 0.3484], ["H", 0.8333, 0.5, 0.3484], ["H", 0.0, 0.8333, 0.3484], ["H", 0.0, 0.3333, 0.3484], ["Si", 0.997, 0.5004, 0.0007], ["Si", 0.167, 0.8367, 0.001], ["Si", 0.9965, 0.0001, 0.9993], ["Si", 0.1657, 0.3373, 0.9988], ["Si", 0.3293, 0.6668, 1.0], ["Si", 0.331, 0.1693, 0.9991], ["Si", 0.4998, 0.5008, 0.9995], ["Si", 0.6639, 0.8375, 0.0001], ["Si", 0.4951, 0.0008, 0.0005], ["Si", 0.6649, 0.3355, 0.0007], ["Si", 0.8329, 0.6718, 0.9998], ["Si", 0.8281, 0.1671, 0.0005], ["C", 0.1639, 0.6669, 0.0144], ["C", 0.3321, 0.0036, 0.0145], ["C", 0.1634, 0.1688, 0.0131], ["C", 0.3331, 0.5016, 0.0136], ["C", 0.496, 0.8337, 0.014], ["C", 0.4988, 0.3349, 0.0142], ["C", 0.6649, 0.6698, 0.0136], ["C", 0.8311, 0.002, 0.0142], ["C", 0.6627, 0.1675, 0.0145], ["C", 0.832, 0.5034, 0.014], ["C", 0.9993, 0.8355, 0.0141], ["C", 0.9975, 0.3332, 0.0138], ["Si", 0.1662, 0.6666, 0.0562], ["Si", 0.3334, 0.001, 0.0562], ["Si", 0.1659, 0.1671, 0.0554], ["Si", 0.3334, 0.5001, 0.0558], ["Si", 0.4992, 0.8331, 0.056], ["Si", 0.4997, 0.3335, 0.056], ["Si", 0.6662, 0.6672, 0.0558], ["Si", 0.8332, 0.0005, 0.056], ["Si", 0.6658, 0.1667, 0.0563], ["Si", 0.8332, 0.5009, 0.0561], ["Si", 0.9998, 0.8337, 0.056], ["Si", 0.9998, 0.3329, 0.0559], ["C", 0.1667, 0.5, 0.07], ["C", 0.3333, 0.8333, 0.07], ["C", 0.1667, 1.0, 0.07], ["C", 0.3333, 0.3333, 0.07], ["C", 0.5, 0.6667, 0.07], ["C", 0.5, 0.1667, 0.07], ["C", 0.6667, 0.5, 0.07], ["C", 0.8333, 0.8333, 0.07], ["C", 0.6667, 1.0, 0.07], ["C", 0.8333, 0.3333, 0.07], ["C", 0.0, 0.6667, 0.07], ["C", 0.0, 0.1667, 0.07], ["Si", 0.1667, 0.5, 0.1122], ["Si", 0.3333, 0.8333, 0.1122], ["Si", 0.1667, 1.0, 0.1122], ["Si", 0.3333, 0.3333, 0.1122], ["Si", 0.5, 0.6667, 0.1122], ["Si", 0.5, 0.1667, 0.1122], ["Si", 0.6667, 0.5, 0.1122], ["Si", 0.8333, 0.8333, 0.1122], ["Si", 0.6667, 1.0, 0.1122], ["Si", 0.8333, 0.3333, 0.1122], ["Si", 0.0, 0.6667, 0.1122], ["Si", 0.0, 0.1667, 0.1122], ["C", 0.1667, 0.6667, 0.1263], ["C", 0.3333, 0.0, 0.1263], ["C", 0.1667, 0.1667, 0.1263], ["C", 0.3333, 0.5, 0.1263], ["C", 0.5, 0.8333, 0.1263], ["C", 0.5, 0.3333, 0.1263], ["C", 0.6667, 0.6667, 0.1263], ["C", 0.8333, 0.0, 0.1263], ["C", 0.6667, 0.1667, 0.1263], ["C", 0.8333, 0.5, 0.1263], ["C", 0.0, 0.8333, 0.1263], ["C", 0.0, 0.3333, 0.1263], ["Si", 0.1667, 0.6667, 0.1684], ["Si", 0.3333, 0.0, 0.1684], ["Si", 0.1667, 0.1667, 0.1684], ["Si", 0.3333, 0.5, 0.1684], ["Si", 0.5, 0.8333, 0.1684], ["Si", 0.5, 0.3333, 0.1684], ["Si", 0.6667, 0.6667, 0.1684], ["Si", 0.8333, 0.0, 0.1684], ["Si", 0.6667, 0.1667, 0.1684], ["Si", 0.8333, 0.5, 0.1684], ["Si", 0.0, 0.8333, 0.1684], ["Si", 0.0, 0.3333, 0.1684], ["C", 1.0, 0.5, 0.1823], ["C", 0.1667, 0.8333, 0.1823], ["C", 0.0, 0.0, 0.1823], ["C", 0.1667, 0.3333, 0.1823], ["C", 0.3333, 0.6667, 0.1823], ["C", 0.3333, 0.1667, 0.1823], ["C", 0.5, 0.5, 0.1823], ["C", 0.6667, 0.8333, 0.1823], ["C", 0.5, 1.0, 0.1823], ["C", 0.6667, 0.3333, 0.1823], ["C", 0.8333, 0.6667, 0.1823], ["C", 0.8333, 0.1667, 0.1823], ["Si", 1.0, 0.5, 0.2245], ["Si", 0.1667, 0.8333, 0.2245], ["Si", 0.0, 0.0, 0.2245], ["Si", 0.1667, 0.3333, 0.2245], ["Si", 0.3333, 0.6667, 0.2245], ["Si", 0.3333, 0.1667, 0.2245], ["Si", 0.5, 0.5, 0.2245], ["Si", 0.6667, 0.8333, 0.2245], ["Si", 0.5, 1.0, 0.2245], ["Si", 0.6667, 0.3333, 0.2245], ["Si", 0.8333, 0.6667, 0.2245], ["Si", 0.8333, 0.1667, 0.2245], ["C", 0.1667, 0.6667, 0.2385], ["C", 0.3333, 0.0, 0.2385], ["C", 0.1667, 0.1667, 0.2385], ["C", 0.3333, 0.5, 0.2385], ["C", 0.5, 0.8333, 0.2385], ["C", 0.5, 0.3333, 0.2385], ["C", 0.6667, 0.6667, 0.2385], ["C", 0.8333, 0.0, 0.2385], ["C", 0.6667, 0.1667, 0.2385], ["C", 0.8333, 0.5, 0.2385], ["C", 0.0, 0.8333, 0.2385], ["C", 0.0, 0.3333, 0.2385], ["H", 0.1667, 0.6667, 0.2624], ["H", 0.3333, 0.0, 0.2624], ["H", 0.1667, 0.1667, 0.2624], ["H", 0.3333, 0.5, 0.2624], ["H", 0.5, 0.8333, 0.2624], ["H", 0.5, 0.3333, 0.2624], ["H", 0.6667, 0.6667, 0.2624], ["H", 0.8333, 0.0, 0.2624], ["H", 0.6667, 0.1667, 0.2624], ["H", 0.8333, 0.5, 0.2624], ["H", 0.0, 0.8333, 0.2624], ["H", 0.0, 0.3333, 0.2624], ["O", 0.4883, 0.2746, 0.7629], ["O", 0.4572, 0.087, 0.7014], ["O", 0.3494, 0.5251, 0.6945], ["Ti", 0.7975, 0.2941, 0.8378], ["Ti", 0.2796, 0.5657, 0.867], ["Ti", 0.317, 0.8393, 0.7752], ["O", 0.6533, 0.0165, 0.8503], ["O", 0.336, 0.6702, 0.7566], ["Ti", 0.249, 0.5797, 0.7193], ["O", 0.1768, 0.8261, 0.6452], ["O", 0.2741, 0.4997, 0.9064], ["O", 0.7026, 0.3394, 0.8078], ["Ti", 0.0534, 0.2445, 0.8268], ["Ti", 0.2245, 0.8311, 0.8367], ["O", 0.0148, 0.1262, 0.6977], ["O", 0.3099, 0.6599, 0.9634], ["O", 0.866, 0.5985, 0.6973], ["Ti", 0.5503, 0.0459, 0.8775], ["O", 0.9165, 0.2103, 0.8623], ["O", 0.3299, 0.1784, 0.9636], ["O", 0.8017, 0.9859, 0.9158], ["O", 0.0887, 0.8581, 0.8548], ["O", 0.5282, 0.5238, 0.6483], ["O", 0.6655, 0.8579, 0.9636], ["Ti", 0.3291, 0.9994, 0.6678], ["O", 0.3219, 0.2685, 0.6992], ["O", 0.9934, 0.4864, 0.9641], ["Ti", 0.821, 0.344, 0.9374], ["Ti", 0.6898, 0.5159, 0.6716], ["Ti", 0.1791, 0.3066, 0.6905], ["O", 0.0067, 0.5272, 0.6474], ["O", 0.9709, 0.9865, 0.6469], ["O", 0.4601, 0.8294, 0.8022], ["O", 0.1218, 0.3883, 0.7233], ["O", 0.1761, 0.3603, 0.9623], ["O", 0.8045, 0.1656, 0.9641], ["Ti", 0.1681, 0.5292, 0.9369], ["Ti", 0.5038, 0.6824, 0.6733], ["Ti", 0.4433, 0.2373, 0.721], ["O", 0.6148, 0.2384, 0.8642], ["O", 0.1598, 0.6817, 0.9182], ["O", 0.9793, 0.983, 0.9635], ["Ti", 0.7408, 0.634, 0.7288], ["O", 0.1152, 0.6979, 0.8029], ["Ti", 0.6504, 0.9956, 0.9387], ["O", 0.8499, 0.69, 0.8138], ["O", 0.1847, 0.6647, 0.8598], ["O", 0.5216, 0.3955, 0.9094], ["O", 0.825, 0.679, 0.9634], ["O", 0.8247, 0.9829, 0.8042], ["O", 0.5887, 0.6213, 0.7496], ["O", 0.0425, 0.9173, 0.7907], ["O", 0.9917, 0.3602, 0.9178], ["Y", 0.8749, 0.1341, 0.7648], ["O", 0.906, 0.4554, 0.854], ["O", 0.6624, 0.6657, 0.6933], ["O", 0.3791, 0.9524, 0.8602], ["Ti", 0.1519, 0.0379, 0.8818], ["O", 0.6703, 0.8476, 0.6492], ["O", 0.4981, 0.4266, 0.835], ["O", 0.8164, 0.4913, 0.9186], ["O", 0.2333, 0.0923, 0.7426], ["O", 0.0614, 0.0745, 0.8437], ["Y", 0.2705, 0.1415, 0.7889], ["O", 0.3101, 0.9674, 0.8042], ["Ti", 0.5302, 0.3533, 0.8686], ["Y", 0.305, 0.303, 0.9298], ["Ti", 0.297, 0.873, 0.9328], ["Ti", 0.6907, 0.349, 0.7685], ["O", 0.9105, 0.2685, 0.8073], ["O", 0.7164, 0.5416, 0.8671], ["O", 0.6682, 0.3632, 0.6481], ["O", 0.1124, 0.2174, 0.7904], ["O", 0.3697, 0.673, 0.6462], ["Ti", 0.096, 0.9174, 0.7292], ["Y", 0.9638, 0.6418, 0.8833], ["O", 0.4639, 0.7014, 0.8578], ["O", 0.6946, 0.6874, 0.9181], ["O", 0.7419, 0.2277, 0.7532], ["O", 0.8196, 0.5527, 0.7608], ["Ti", 0.8608, 0.8546, 0.9332], ["O", 0.7479, 0.8034, 0.8488], ["O", 0.8973, 0.815, 0.7385], ["O", 0.3244, 0.1989, 0.875], ["O", 0.1829, 0.847, 0.9651], ["O", 0.6141, 0.408, 0.7119], ["O", 0.7374, 0.0489, 0.7016], ["O", 0.5888, 0.6897, 0.8045], ["O", 0.0902, 0.1529, 0.904], ["Ti", 0.6641, 0.5305, 0.9357], ["O", 0.4907, 0.9158, 0.9121], ["O", 0.5068, 0.4941, 0.963], ["O", 0.4917, 0.9913, 0.9637], ["O", 0.4719, 0.9895, 0.647], ["O", 0.8428, 0.6611, 0.6464], ["Ti", 0.5344, 0.7375, 0.7687], ["O", 0.1378, 0.7955, 0.7513], ["Ti", 0.9823, 0.7186, 0.7815], ["Ti", 0.9289, 0.178, 0.9003], ["Ti", 0.9192, 0.9078, 0.8225], ["O", 0.2018, 0.4099, 0.8425], ["O", 0.8451, 0.1636, 0.6472], ["Ti", 0.032, 0.671, 0.6739], ["O", 0.2595, 0.9853, 0.9109], ["O", 0.4371, 0.9692, 0.7513], ["O", 0.471, 0.7997, 0.702], ["O", 0.6811, 0.348, 0.9641], ["O", 0.7204, 0.1708, 0.9122], ["O", 0.3239, 0.1391, 0.6467], ["O", 0.1482, 0.6466, 0.6994], ["Ti", 0.5904, 0.8344, 0.8316], ["Ti", 0.8579, 0.0368, 0.6715], ["O", 0.9791, 0.8568, 0.9052], ["Ti", 0.5667, 0.9748, 0.7196], ["Ti", 0.6755, 0.6113, 0.8337], ["O", 0.1447, 0.8948, 0.6928], ["O", 0.6542, 0.9177, 0.7529], ["O", 0.1688, 0.3304, 0.6497]]}, "structure_after_r2scan": {"lattice_angstrom": [[9.228, 5.328, 0.0], [-9.228, 5.328, 0.0], [0.0, 0.0, 44.865]], "sites_fractional": [["Si", 0.0038, 0.5041, 0.6108], ["Si", 0.1702, 0.8328, 0.6088], ["Si", 0.9981, 0.9981, 0.611], ["Si", 0.1705, 0.3342, 0.6128], ["Si", 0.3417, 0.6685, 0.6103], ["Si", 0.3334, 0.164, 0.6101], ["Si", 0.5062, 0.5034, 0.6111], ["Si", 0.6708, 0.8381, 0.6109], ["Si", 0.4985, 0.9985, 0.6105], ["Si", 0.6695, 0.3375, 0.6112], ["Si", 0.8376, 0.6675, 0.6098], ["Si", 0.8377, 0.1687, 0.6105], ["C", 0.1724, 0.6669, 0.5966], ["C", 0.3348, 0.0002, 0.5955], ["C", 0.1671, 0.1665, 0.5978], ["C", 0.3367, 0.4989, 0.5975], ["C", 0.5042, 0.8363, 0.5963], ["C", 0.5008, 0.3338, 0.5975], ["C", 0.6708, 0.6702, 0.5969], ["C", 0.835, 0.0019, 0.5961], ["C", 0.6682, 0.1683, 0.5984], ["C", 0.836, 0.5002, 0.5961], ["C", 0.003, 0.8343, 0.5966], ["C", 0.0045, 0.3365, 0.5979], ["Si", 0.1678, 0.6664, 0.5546], ["Si", 0.3334, 0.9999, 0.5541], ["Si", 0.1665, 0.1667, 0.5552], ["Si", 0.3337, 0.4993, 0.5551], ["Si", 0.5009, 0.834, 0.5546], ["Si", 0.4999, 0.3335, 0.555], ["Si", 0.6673, 0.6675, 0.5548], ["Si", 0.8332, 1.0, 0.5545], ["Si", 0.6668, 0.1669, 0.5553], ["Si", 0.8336, 0.4997, 0.5546], ["Si", 0.0003, 0.8336, 0.5546], ["Si", 0.0011, 0.3341, 0.5552], ["C", 0.1667, 0.5, 0.5408], ["C", 0.3333, 0.8333, 0.5408], ["C", 0.1667, 1.0, 0.5408], ["C", 0.3333, 0.3333, 0.5408], ["C", 0.5, 0.6667, 0.5408], ["C", 0.5, 0.1667, 0.5408], ["C", 0.6667, 0.5, 0.5408], ["C", 0.8333, 0.8333, 0.5408], ["C", 0.6667, 1.0, 0.5408], ["C", 0.8333, 0.3333, 0.5408], ["C", 0.0, 0.6667, 0.5408], ["C", 0.0, 0.1667, 0.5408], ["Si", 0.1667, 0.5, 0.4986], ["Si", 0.3333, 0.8333, 0.4986], ["Si", 0.1667, 1.0, 0.4986], ["Si", 0.3333, 0.3333, 0.4986], ["Si", 0.5, 0.6667, 0.4986], ["Si", 0.5, 0.1667, 0.4986], ["Si", 0.6667, 0.5, 0.4986], ["Si", 0.8333, 0.8333, 0.4986], ["Si", 0.6667, 1.0, 0.4986], ["Si", 0.8333, 0.3333, 0.4986], ["Si", 0.0, 0.6667, 0.4986], ["Si", 0.0, 0.1667, 0.4986], ["C", 0.1667, 0.6667, 0.4845], ["C", 0.3333, 0.0, 0.4845], ["C", 0.1667, 0.1667, 0.4845], ["C", 0.3333, 0.5, 0.4845], ["C", 0.5, 0.8333, 0.4845], ["C", 0.5, 0.3333, 0.4845], ["C", 0.6667, 0.6667, 0.4845], ["C", 0.8333, 0.0, 0.4845], ["C", 0.6667, 0.1667, 0.4845], ["C", 0.8333, 0.5, 0.4845], ["C", 0.0, 0.8333, 0.4845], ["C", 0.0, 0.3333, 0.4845], ["Si", 0.1667, 0.6667, 0.4424], ["Si", 0.3333, 0.0, 0.4424], ["Si", 0.1667, 0.1667, 0.4424], ["Si", 0.3333, 0.5, 0.4424], ["Si", 0.5, 0.8333, 0.4424], ["Si", 0.5, 0.3333, 0.4424], ["Si", 0.6667, 0.6667, 0.4424], ["Si", 0.8333, 0.0, 0.4424], ["Si", 0.6667, 0.1667, 0.4424], ["Si", 0.8333, 0.5, 0.4424], ["Si", 0.0, 0.8333, 0.4424], ["Si", 0.0, 0.3333, 0.4424], ["C", 1.0, 0.5, 0.4285], ["C", 0.1667, 0.8333, 0.4285], ["C", 0.0, 0.0, 0.4285], ["C", 0.1667, 0.3333, 0.4285], ["C", 0.3333, 0.6667, 0.4285], ["C", 0.3333, 0.1667, 0.4285], ["C", 0.5, 0.5, 0.4285], ["C", 0.6667, 0.8333, 0.4285], ["C", 0.5, 1.0, 0.4285], ["C", 0.6667, 0.3333, 0.4285], ["C", 0.8333, 0.6667, 0.4285], ["C", 0.8333, 0.1667, 0.4285], ["Si", 1.0, 0.5, 0.3863], ["Si", 0.1667, 0.8333, 0.3863], ["Si", 0.0, 0.0, 0.3863], ["Si", 0.1667, 0.3333, 0.3863], ["Si", 0.3333, 0.6667, 0.3863], ["Si", 0.3333, 0.1667, 0.3863], ["Si", 0.5, 0.5, 0.3863], ["Si", 0.6667, 0.8333, 0.3863], ["Si", 0.5, 1.0, 0.3863], ["Si", 0.6667, 0.3333, 0.3863], ["Si", 0.8333, 0.6667, 0.3863], ["Si", 0.8333, 0.1667, 0.3863], ["C", 0.1667, 0.6667, 0.3723], ["C", 0.3333, 0.0, 0.3723], ["C", 0.1667, 0.1667, 0.3723], ["C", 0.3333, 0.5, 0.3723], ["C", 0.5, 0.8333, 0.3723], ["C", 0.5, 0.3333, 0.3723], ["C", 0.6667, 0.6667, 0.3723], ["C", 0.8333, 0.0, 0.3723], ["C", 0.6667, 0.1667, 0.3723], ["C", 0.8333, 0.5, 0.3723], ["C", 0.0, 0.8333, 0.3723], ["C", 0.0, 0.3333, 0.3723], ["H", 0.1667, 0.6667, 0.3484], ["H", 0.3333, 0.0, 0.3484], ["H", 0.1667, 0.1667, 0.3484], ["H", 0.3333, 0.5, 0.3484], ["H", 0.5, 0.8333, 0.3484], ["H", 0.5, 0.3333, 0.3484], ["H", 0.6667, 0.6667, 0.3484], ["H", 0.8333, 0.0, 0.3484], ["H", 0.6667, 0.1667, 0.3484], ["H", 0.8333, 0.5, 0.3484], ["H", 0.0, 0.8333, 0.3484], ["H", 0.0, 0.3333, 0.3484], ["Si", 0.9957, 0.4971, 0.0009], ["Si", 0.1657, 0.8333, 0.0011], ["Si", 0.9947, 0.9961, 0.9993], ["Si", 0.1647, 0.3339, 0.9996], ["Si", 0.3289, 0.6642, 0.0004], ["Si", 0.3297, 0.165, 0.9992], ["Si", 0.4984, 0.4967, 0.9992], ["Si", 0.6629, 0.8332, 0.0006], ["Si", 0.4941, 0.9976, 0.001], ["Si", 0.6636, 0.3323, 0.0007], ["Si", 0.831, 0.6675, 0.9996], ["Si", 0.8272, 0.1638, 0.0009], ["C", 0.1628, 0.6641, 0.0143], ["C", 0.3309, 0.0002, 0.0146], ["C", 0.162, 0.1653, 0.0129], ["C", 0.3328, 0.4991, 0.0135], ["C", 0.4957, 0.831, 0.0141], ["C", 0.4975, 0.3316, 0.014], ["C", 0.6635, 0.6658, 0.0133], ["C", 0.8303, 0.999, 0.0142], ["C", 0.6619, 0.1651, 0.0144], ["C", 0.8308, 0.5004, 0.0138], ["C", 0.9978, 0.8319, 0.0138], ["C", 0.9966, 0.3306, 0.0139], ["Si", 0.1658, 0.666, 0.0563], ["Si", 0.3332, 0.0005, 0.0563], ["Si", 0.1655, 0.1663, 0.0555], ["Si", 0.3336, 0.4998, 0.0558], ["Si", 0.4991, 0.8326, 0.0562], ["Si", 0.4995, 0.3329, 0.0559], ["Si", 0.6659, 0.6663, 0.0558], ["Si", 0.8331, 0.0, 0.0561], ["Si", 0.6654, 0.1663, 0.0563], ["Si", 0.8331, 0.5005, 0.0561], ["Si", 0.9995, 0.833, 0.056], ["Si", 0.9995, 0.3324, 0.0561], ["C", 0.1667, 0.5, 0.07], ["C", 0.3333, 0.8333, 0.07], ["C", 0.1667, 1.0, 0.07], ["C", 0.3333, 0.3333, 0.07], ["C", 0.5, 0.6667, 0.07], ["C", 0.5, 0.1667, 0.07], ["C", 0.6667, 0.5, 0.07], ["C", 0.8333, 0.8333, 0.07], ["C", 0.6667, 1.0, 0.07], ["C", 0.8333, 0.3333, 0.07], ["C", 0.0, 0.6667, 0.07], ["C", 0.0, 0.1667, 0.07], ["Si", 0.1667, 0.5, 0.1122], ["Si", 0.3333, 0.8333, 0.1122], ["Si", 0.1667, 1.0, 0.1122], ["Si", 0.3333, 0.3333, 0.1122], ["Si", 0.5, 0.6667, 0.1122], ["Si", 0.5, 0.1667, 0.1122], ["Si", 0.6667, 0.5, 0.1122], ["Si", 0.8333, 0.8333, 0.1122], ["Si", 0.6667, 1.0, 0.1122], ["Si", 0.8333, 0.3333, 0.1122], ["Si", 0.0, 0.6667, 0.1122], ["Si", 0.0, 0.1667, 0.1122], ["C", 0.1667, 0.6667, 0.1263], ["C", 0.3333, 0.0, 0.1263], ["C", 0.1667, 0.1667, 0.1263], ["C", 0.3333, 0.5, 0.1263], ["C", 0.5, 0.8333, 0.1263], ["C", 0.5, 0.3333, 0.1263], ["C", 0.6667, 0.6667, 0.1263], ["C", 0.8333, 0.0, 0.1263], ["C", 0.6667, 0.1667, 0.1263], ["C", 0.8333, 0.5, 0.1263], ["C", 0.0, 0.8333, 0.1263], ["C", 0.0, 0.3333, 0.1263], ["Si", 0.1667, 0.6667, 0.1684], ["Si", 0.3333, 0.0, 0.1684], ["Si", 0.1667, 0.1667, 0.1684], ["Si", 0.3333, 0.5, 0.1684], ["Si", 0.5, 0.8333, 0.1684], ["Si", 0.5, 0.3333, 0.1684], ["Si", 0.6667, 0.6667, 0.1684], ["Si", 0.8333, 0.0, 0.1684], ["Si", 0.6667, 0.1667, 0.1684], ["Si", 0.8333, 0.5, 0.1684], ["Si", 0.0, 0.8333, 0.1684], ["Si", 0.0, 0.3333, 0.1684], ["C", 1.0, 0.5, 0.1823], ["C", 0.1667, 0.8333, 0.1823], ["C", 0.0, 0.0, 0.1823], ["C", 0.1667, 0.3333, 0.1823], ["C", 0.3333, 0.6667, 0.1823], ["C", 0.3333, 0.1667, 0.1823], ["C", 0.5, 0.5, 0.1823], ["C", 0.6667, 0.8333, 0.1823], ["C", 0.5, 1.0, 0.1823], ["C", 0.6667, 0.3333, 0.1823], ["C", 0.8333, 0.6667, 0.1823], ["C", 0.8333, 0.1667, 0.1823], ["Si", 1.0, 0.5, 0.2245], ["Si", 0.1667, 0.8333, 0.2245], ["Si", 0.0, 0.0, 0.2245], ["Si", 0.1667, 0.3333, 0.2245], ["Si", 0.3333, 0.6667, 0.2245], ["Si", 0.3333, 0.1667, 0.2245], ["Si", 0.5, 0.5, 0.2245], ["Si", 0.6667, 0.8333, 0.2245], ["Si", 0.5, 1.0, 0.2245], ["Si", 0.6667, 0.3333, 0.2245], ["Si", 0.8333, 0.6667, 0.2245], ["Si", 0.8333, 0.1667, 0.2245], ["C", 0.1667, 0.6667, 0.2385], ["C", 0.3333, 0.0, 0.2385], ["C", 0.1667, 0.1667, 0.2385], ["C", 0.3333, 0.5, 0.2385], ["C", 0.5, 0.8333, 0.2385], ["C", 0.5, 0.3333, 0.2385], ["C", 0.6667, 0.6667, 0.2385], ["C", 0.8333, 0.0, 0.2385], ["C", 0.6667, 0.1667, 0.2385], ["C", 0.8333, 0.5, 0.2385], ["C", 0.0, 0.8333, 0.2385], ["C", 0.0, 0.3333, 0.2385], ["H", 0.1667, 0.6667, 0.2624], ["H", 0.3333, 0.0, 0.2624], ["H", 0.1667, 0.1667, 0.2624], ["H", 0.3333, 0.5, 0.2624], ["H", 0.5, 0.8333, 0.2624], ["H", 0.5, 0.3333, 0.2624], ["H", 0.6667, 0.6667, 0.2624], ["H", 0.8333, 0.0, 0.2624], ["H", 0.6667, 0.1667, 0.2624], ["H", 0.8333, 0.5, 0.2624], ["H", 0.0, 0.8333, 0.2624], ["H", 0.0, 0.3333, 0.2624], ["O", 0.5188, 0.2846, 0.7626], ["O", 0.4664, 0.0897, 0.7017], ["O", 0.3626, 0.5254, 0.6935], ["Ti", 0.809, 0.3026, 0.8382], ["Ti", 0.2753, 0.5464, 0.8691], ["Ti", 0.344, 0.8406, 0.7778], ["O", 0.6546, 0.9657, 0.8554], ["O", 0.3603, 0.6704, 0.7564], ["Ti", 0.2699, 0.5895, 0.7184], ["O", 0.1764, 0.8304, 0.6456], ["O", 0.2723, 0.4857, 0.9085], ["O", 0.7327, 0.3735, 0.8078], ["Ti", 0.049, 0.2194, 0.8302], ["Ti", 0.2353, 0.8242, 0.8382], ["O", 0.0198, 0.1424, 0.697], ["O", 0.3114, 0.6576, 0.9636], ["O", 0.8755, 0.6009, 0.6968], ["Ti", 0.5629, 0.0254, 0.8784], ["O", 0.9058, 0.2021, 0.8642], ["O", 0.3271, 0.1684, 0.9636], ["O", 0.7983, 0.9756, 0.9165], ["O", 0.0932, 0.8457, 0.8555], ["O", 0.5331, 0.5238, 0.648], ["O", 0.6652, 0.8483, 0.9638], ["Ti", 0.3368, 0.0053, 0.6685], ["O", 0.3236, 0.2605, 0.7002], ["O", 0.9912, 0.4805, 0.964], ["Ti", 0.819, 0.3368, 0.9378], ["Ti", 0.6923, 0.5129, 0.6709], ["Ti", 0.1932, 0.3157, 0.6903], ["O", 0.0107, 0.5272, 0.6471], ["O", 0.9746, 0.9881, 0.6469], ["O", 0.484, 0.8201, 0.8031], ["O", 0.1421, 0.4007, 0.7228], ["O", 0.1742, 0.3554, 0.9628], ["O", 0.8037, 0.1597, 0.9642], ["Ti", 0.1679, 0.5157, 0.939], ["Ti", 0.5156, 0.6864, 0.6718], ["Ti", 0.455, 0.2396, 0.7212], ["O", 0.6218, 0.2168, 0.8614], ["O", 0.1622, 0.6705, 0.919], ["O", 0.9744, 0.9747, 0.9632], ["Ti", 0.7734, 0.6551, 0.7264], ["O", 0.1445, 0.6914, 0.8042], ["Ti", 0.6493, 0.9882, 0.9404], ["O", 0.8611, 0.6639, 0.8131], ["O", 0.1932, 0.6572, 0.8613], ["O", 0.5159, 0.3713, 0.9086], ["O", 0.8205, 0.6704, 0.9628], ["O", 0.8135, 0.9403, 0.8038], ["O", 0.6181, 0.6262, 0.7498], ["O", 0.0479, 0.894, 0.7919], ["O", 0.9894, 0.3513, 0.9182], ["Y", 0.8761, 0.1113, 0.7679], ["O", 0.9179, 0.4606, 0.8555], ["O", 0.6752, 0.6722, 0.6929], ["O", 0.3915, 0.9408, 0.8608], ["Ti", 0.1393, 0.0174, 0.8834], ["O", 0.6716, 0.845, 0.6481], ["O", 0.483, 0.3545, 0.8278], ["O", 0.8127, 0.4802, 0.9173], ["O", 0.2579, 0.0988, 0.7468], ["O", 0.0334, 0.0429, 0.8478], ["Y", 0.3163, 0.1645, 0.7932], ["O", 0.3262, 0.9665, 0.8058], ["Ti", 0.5167, 0.315, 0.8668], ["Y", 0.3041, 0.2941, 0.9305], ["Ti", 0.2979, 0.8608, 0.9341], ["Ti", 0.7188, 0.3597, 0.7672], ["O", 0.9075, 0.2452, 0.8097], ["O", 0.6821, 0.5022, 0.8635], ["O", 0.6706, 0.3617, 0.6475], ["O", 0.1155, 0.1917, 0.795], ["O", 0.3749, 0.6732, 0.646], ["Ti", 0.1256, 0.922, 0.7327], ["Y", 0.9842, 0.6426, 0.8867], ["O", 0.4591, 0.6624, 0.8589], ["O", 0.6899, 0.6724, 0.917], ["O", 0.7668, 0.2317, 0.7556], ["O", 0.8477, 0.5592, 0.7579], ["Ti", 0.8517, 0.8405, 0.9345], ["O", 0.7461, 0.7566, 0.8465], ["O", 0.9226, 0.8362, 0.7355], ["O", 0.3145, 0.1729, 0.8732], ["O", 0.1803, 0.8396, 0.9651], ["O", 0.6205, 0.4065, 0.709], ["O", 0.7374, 0.0442, 0.7006], ["O", 0.5723, 0.6388, 0.8053], ["O", 0.09, 0.1454, 0.9048], ["Ti", 0.6562, 0.5137, 0.9346], ["O", 0.4918, 0.9019, 0.9133], ["O", 0.5031, 0.485, 0.9623], ["O", 0.4909, 0.9855, 0.964], ["O", 0.4721, 0.9874, 0.6468], ["O", 0.845, 0.6599, 0.6462], ["Ti", 0.5503, 0.7264, 0.7696], ["O", 0.1604, 0.7903, 0.7527], ["Ti", 0.0061, 0.707, 0.7832], ["Ti", 0.9262, 0.1677, 0.9017], ["Ti", 0.916, 0.8751, 0.8231], ["O", 0.196, 0.3855, 0.8459], ["O", 0.8482, 0.1657, 0.6469], ["Ti", 0.0428, 0.6717, 0.6732], ["O", 0.2538, 0.9642, 0.9104], ["O", 0.4563, 0.973, 0.7532], ["O", 0.4753, 0.7946, 0.7017], ["O", 0.679, 0.3431, 0.9638], ["O", 0.7165, 0.1611, 0.913], ["O", 0.3289, 0.142, 0.6467], ["O", 0.1643, 0.6514, 0.6977], ["Ti", 0.5972, 0.7936, 0.8341], ["Ti", 0.8689, 0.0447, 0.6714], ["O", 0.9735, 0.8452, 0.906], ["Ti", 0.5745, 0.9661, 0.7205], ["Ti", 0.6699, 0.5514, 0.8262], ["O", 0.1649, 0.9033, 0.6952], ["O", 0.6646, 0.9103, 0.7523], ["O", 0.1765, 0.3336, 0.6494]]}, "definitions": "The barrier for holes is the channel's valence edge less the insulator's, and that for electrons is the insulator's conduction edge less the channel's. By our own rule, the glass's valence edge passes over one filled level for every 20 anions, which in oxides usually puts it 0.2 to 0.7 eV under the highest, and with nitrogen can put it further. Its conduction edge passes over up to as many empty levels that are spread over fewer than ten atoms.", "run_times": ["r²SCAN and HSE06 on the channel's crystal (8 atoms): 8 s on 16 vCPUs (Intel Xeon).", "melt, quench and vibrations of the glass with PET-MAD, 6 runs (106 atoms): 1,101 to 1,842 s each on 4 vCPUs (AMD EPYC, Intel Xeon).", "r²SCAN relaxation of the glass in the DFT code, 6 runs (106 atoms): 194 to 820 s each on 16 vCPUs (Intel Xeon).", "levels of the glass in the DFT code, once with HSE06 and twice with dielectric-dependent PBE0, 6 runs (106 atoms): 251 to 844 s each on 16 vCPUs (AMD EPYC, Intel Xeon).", "melt and quench of the insulator on the channel with PET-MAD, 10 runs (286 atoms): 835 to 1,881 s each on 16 vCPUs (AMD EPYC, Intel Xeon).", "r²SCAN relaxation of the stack in the DFT code, 10 runs (382 atoms): 216 to 406 s each on 16 vCPUs (AMD EPYC, Intel Xeon)."]}